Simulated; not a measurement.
{"formula": "Cs5TcO4F2", "space_group": "Amm2", "property": "effective masses", "method": {"name": "r²SCAN+rVV10 without spin–orbit coupling or phonons, as the bare bands' conductivity masses, averaged over each edge's carriers at 300 K", "program": "The DFT code and BoltzTraP2 26.3.1", "known_error": "We have no test on magnets or on bands as narrow as its holes', whose masses depend strongly on the functional, and whose real carriers often hop as small polarons."}, "notes": ["A carrier's mass is the harmonic mean over directions.", "The distance to the next band is the least at one k-point, among the states within 0.1 eV of the edge.", "The moments are held in their order, which a real crystal may have lost at 300 K. Another order, even of nearly the same energy, can halve or double a heavy mass.", "Values are capped at 50 mₑ. A heavier mass is only rough, and the interpolation's noise can make it far too light.", "The remaining notes are on the crystal's structure and ground state.", "Without a U, the gap in r²SCAN+rVV10 of a compound with moments on an open d shell can be several times too narrow.", "r²SCAN+rVV10 can choose the wrong magnetic order, or give one to a crystal that really has none."], "caution": "Some of these results are doubtful; see the notes after them.", "structure": {"cell": {"a": 8.402, "b": 10.399, "c": 6.941}, "sites": [["Cs", "2a", 0, 0, 0], ["Cs", "8f", 0.2652, 0.1821, 0.4928], ["Tc", "2b", 0.5, 0, -0.0052], ["O", "4c", 0.3232, 0, 0.1484], ["O", "4e", 0.5, 0.1385, 0.8299], ["F", "4d", 0, 0.2314, 0.7486]], "relaxed_in": "r²SCAN+rVV10", "starting_structure": "a calculated one from the Alexandria database"}, "values": {"electron_mass_mₑ": 0.7, "electron_masses_by_direction_mₑ": {"along b": 0.59, "along c": 0.69, "along a": 0.88}, "electron_density_of_states_mass_mₑ": 0.69, "effective_density_of_conduction_states_at_300_K_per_cm3": 1.4e+19, "distance_to_the_next_conduction_band_of_its_spin_eV": 0.33, "hole_mass_mₑ": 26, "hole_masses_by_direction_mₑ": {"along a": 9.4, "along b": "over 50", "along c": "over 50"}, "hole_density_of_states_mass_mₑ": 12, "effective_density_of_valence_states_at_300_K_per_cm3": 1e+21, "distance_to_the_next_valence_band_of_its_spin_eV": 0.05}, "ground_state": {"method": "r²SCAN+rVV10", "program": "dft", "energy_above_hull_meV_per_atom": 41, "magnetic_order": "antiferromagnetic", "kind_of_order_is_decided_in_this_method": false}, "notes_on_the_results": {"notes": ["Holes: 9.45 mₑ along a, 190 along b and 240 along c, with a harmonic mean of 26.0. Their density-of-states mass, with all bands and valleys, is 11.9 mₑ. At the edge's own wavevector, the next band of its spin lies 0.15 eV lower. Among the states within 0.1 eV of the edge, that vertical distance falls to about 0.05 eV.", "The gap of these bands, 1.19 eV, is well under HSE06's, 2.44, so their edges may be other states than the real ones, or have other shapes.", "The magnetic cell is twice as large as the crystal's primitive cell. That folds the bands, so the next band can be the same one, brought from another wavevector.", "The remaining notes are on the crystal's structure and ground state.", "The magnetic order is undecided, since the lowest states are too close to rank with confidence."]}, "run_times": {"this_property": ["r²SCAN+rVV10 single point with band energies, 5 runs (24 atoms, 90 k-points, spin-polarised): from 42 s (bands at 32 k-points) to 4.8 min (bands at 320 k-points) on 16 vCPUs, summing to 14 min.", "BoltzTraP2, band interpolation and Boltzmann transport (24 atoms, 8 bands, 344 irreducible k-points): 3 s on 4 vCPUs (Intel Xeon).", "Together these used 3.7 vCPU-hours."]}}